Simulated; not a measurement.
{"formula": "Na5MoO4N", "space_group": "Cmcm", "property": "Seebeck coefficient against doping and temperature", "of": {"carriers": "holes"}, "method": {"name": "Boltzmann equation at a constant relaxation time, on r²SCAN's bands with spin–orbit coupling", "program": "The DFT code and BoltzTraP2 26.3.1", "known_error": "In our only tests with gaps over 1 eV in r²SCAN, on three oxides and TiCoSb, whose gaps reach 2.2 eV, it fell short of all 14 measured coefficients, typically by a third. Our checks add no k-points between the lines that a note describes, so a value can occasionally be off by several times what they show, above all where many bands cross near an edge, as in a supercell."}, "notes": ["Each mass is that of one parabolic band with as many holes and the same conductivity or Seebeck coefficient.", "The values without an axis are for grains of all orientations side by side.", "While one sign of carrier conducts, the coefficient depends on how the relaxation time changes with energy, and not on its length. The second set of values has scattering in proportion to the density of states, which in doped crystals missed measurements by more, nearly always falling short, and sometimes had the wrong sign.", "Doping only moves the Fermi level in the static crystal's bands, which is crude at 10²¹ per cm³. Phonon drag and polarons are left out, and whether the crystal can be so doped or so heated isn't calculated.", "The remaining notes are on the crystal's structure and ground state.", "The gap in r²SCAN is typically 20 to 30% too narrow, by our tests."], "caution": "Some of these results are doubtful; see the notes after them.", "structure": {"cell": {"a": 9.766, "b": 5.772, "c": 10.647}, "sites": [["Na", "4a", 0, 0, 0], ["Na", "8e", 0.3095, 0, 0], ["Na", "8g", 0.1883, 0.142, 0.25], ["Mo", "4c", 0, 0.7082, 0.25], ["O", "16h", 0.1376, 0.1958, 0.6274], ["N", "4c", 0, 0.4069, 0.25]], "relaxed_in": "r²SCAN", "starting_structure": "a calculated one from the Materials Project"}, "values": {"net_doping_per_cm3": [1e+18, 1e+19, 1e+20, 1e+21], "seebeck_coefficient_microvolt_per_K": {"300 K": [759, 561, 364, 176], "600 K": [865, 667, 469, 276], "900 K": [921, 722, 524, 329]}, "seebeck_coefficient_with_scattering_by_density_of_states_microvolt_per_K": {"300 K": [700, 502, 305, 116], "600 K": [823, 625, 428, 239], "900 K": [906, 708, 510, 318]}, "seebeck_coefficient_by_axis_microvolt_per_K": {"a": {"300 K": [762, 564, 366, 178], "600 K": [855, 656, 458, 264], "900 K": [905, 706, 508, 312]}, "b": {"300 K": [766, 568, 372, 189], "600 K": [931, 732, 535, 345], "900 K": [984, 786, 588, 391]}, "c": {"300 K": [null, null, null, null], "600 K": [null, null, null, null], "900 K": [null, null, null, null]}}, "conductivity_over_relaxation_time_1e18_per_ohm_m_s": {"300 K": [0.0019, 0.019, 0.19, 1.6], "600 K": [0.0011, 0.011, 0.11, 1.0], "900 K": [0.00094, 0.0094, 0.094, 0.92]}, "conductivity_over_relaxation_time_by_axis_1e18_per_ohm_m_s": {"a": {"300 K": [0.0026, 0.026, 0.26, 2.2], "600 K": [0.0015, 0.015, 0.14, 1.4], "900 K": [0.0012, 0.012, 0.12, 1.1]}, "b": {"300 K": [0.00075, 0.0075, 0.074, 0.62], "600 K": [0.00057, 0.0057, 0.057, 0.55], "900 K": [0.00068, 0.0068, 0.068, 0.68]}, "c": {"300 K": [null, null, null, null], "600 K": [null, null, null, null], "900 K": [null, null, null, null]}}, "fermi_level_below_the_valence_band_top_eV": {"300 K": [-0.18, -0.12, -0.06, 0.01], "600 K": [-0.42, -0.3, -0.18, -0.05], "900 K": [-0.67, -0.49, -0.31, -0.13]}, "conductivity_mass_in_electron_masses": {"300 K": [15, 15, 15, 18], "600 K": [26, 26, 26, 28], "900 K": [30, 30, 30, 31]}, "seebeck_mass_in_electron_masses": {"300 K": [7.8, 7.8, 7.8, 7.8], "600 K": [8.9, 8.9, 8.9, 9.0], "900 K": [9.1, 9.1, 9.1, 9.2]}, "highest_power_factor_over_relaxation_time_1e10_W_per_m_K2_s": {"300 K": 4.9, "600 K": 7.8, "900 K": 9.9}, "doping_at_that_power_factor_per_cm3": {"300 K": 9e+20, "600 K": 1e+21, "900 K": 1e+21}, "seebeck_coefficient_at_that_power_factor_microvolt_per_K": {"300 K": 182, "600 K": 276, "900 K": 329}, "gap_of_these_bands_eV": 2.96}, "ground_state": {"method": "r²SCAN", "program": "dft", "energy_above_hull_meV_per_atom": 0, "magnetic_order": "none"}, "notes_on_the_results": {"notes": ["The holes are so heavy that they may hop rather than move in bands, which the calculation assumes.", "The bands have a gap of 2.96 eV, against a gap of 2.96 eV without spin–orbit coupling.", "Within 0.3 eV of their top, the valence bands have maxima at Γ (one valley), at a point near k = (0.21, 0.13, 0.5) (one valley, 0.07 eV lower), at a point near k = (0.01, 0.54, 0) (2 valleys, 0.12 eV lower), at a point near k = (1, 0.28, 0.03) (2 valleys, 0.17 eV lower) and further off at other points. Here k is in the reciprocal axes of the conventional cell. Valleys with a barrier of under 15 meV between them count as one. Where two bands cross, the interpolation can make the crossing look like a valley.", "The sums count the calculated bands' states within 1.2 eV of the band edges, with BoltzTraP2's limit on the Fermi function's argument (fd._FD_XMAX) set to 60. For the second set, our script finds the mean squared velocity at each energy in bins of 0.005 meV, on up to eight randomly shifted k-meshes.", "BoltzTraP2 interpolated the bands from 217 k-points that symmetry leaves distinct, and misses further points near the edges by about 1 meV. The crystal's lattice planes lie up to 10.6 Å apart, so each k-point near a band edge was put on a line of 12 across the zone, at right angles to those planes. As a check, the sums were repeated with lines of half as many, and with a Fourier series that is smoother from one line to the next, each time with other random shifts. That changes the given tables of Seebeck coefficients and conductivities by 4% or less, with a coefficient's size taken as at least 86 μV/K and at most 500. Any that it changes by over 5%, or doesn't give, is null, as is an axis's coefficient wherever its conductivity is. So is any mass or power factor that rests on one, or itself changes by over 10%, or whose best doping isn't settled.", "The highest power factor is sought among the dopings of 10¹⁷ to 10²¹ per cm³ that give the coefficient the carriers' own sign, and leave the Fermi level within 0.5 eV of the gap. At 600 and 900 K it is still rising at one of those limits."]}, "run_times": {"this_property": ["r²SCAN+SOC single point with band energies, 2 runs (22 atoms, 32 k-points): 20 s (bands at 32 k-points) and 31 s (bands at 77 k-points) on 16 vCPUs (AMD EPYC).", "r²SCAN+SOC single point with band energies (22 atoms, 32 k-points, bands at 154 k-points): 52 s on 16 vCPUs (Intel Xeon).", "BoltzTraP2, band interpolation and Boltzmann transport, 3 runs (22 atoms, 18 bands): from 16 s (116 irreducible k-points) to 18 s (217 irreducible k-points) on 4 vCPUs (AMD EPYC), summing to 52 s.", "BoltzTraP2, band interpolation and search for valleys (22 atoms, 18 bands, 69 irreducible k-points): 2 s on 4 vCPUs (Intel Xeon).", "Together these used 31 vCPU-minutes."]}}